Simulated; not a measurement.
{"formula": "DyMoO4Cl", "space_group": "C2/m", "property": "a calculation that gave no result", "of": {"calculation": "a search for hops corrected by DFT", "settings": {"ion": "Dy", "by": "interstitial", "directions": 1}}, "method": {"name": "a search for hops corrected by DFT, for the crystal as relaxed in r²SCAN", "program": "UPET 0.3.1, and our DFT code"}, "notes": ["The remaining notes are on the crystal's structure and ground state.", "Dy is calculated as trivalent, with its 4f electrons held in the core, so their moment and levels are left out. Its PAW file is pslibrary's, regenerated with an added f projector that was set by agreement with VASP.", "The gap in r²SCAN is usually too narrow, but the 4f levels that are left out, above all Pr's and Tb's, can really lie inside a wide gap, and make the real one narrower still."], "structure": {"cell": {"a": 10.223, "b": 7.224, "c": 6.82, "beta": 107.25}, "sites": [["Dy", "4i", 0.2229, 0, 0.1105], ["Mo", "4i", 0.3625, 0, 0.7315], ["O", "4i", 0.2953, 0, 0.4654], ["O", "4i", 0.4584, 0, 0.2007], ["O", "8j", 0.1997, 0.3106, 0.1529], ["Cl", "4i", 0.0092, 0, 0.7636]], "relaxed_in": "r²SCAN", "starting_structure": "a calculated one from the Materials Project"}, "ground_state": {"method": "r²SCAN", "program": "our DFT code", "energy_above_hull_meV_per_atom": 0, "magnetic_order_without_4f_moments": "none"}, "notes_on_the_results": {"notes": ["No barrier is given for interstitial Dy, since DFT didn't settle the saddle in 10 steps from the learned potential's structure. The search ran in the learned potential PET-OMat, in a supercell of 56 atoms that repeats every 9.9 Å, with the crystal's lattice held. The interstitial is made by adding Dy³⁺, against a uniform background charge. A real interstitial may take a lower charge than that. As the potential relaxes it in this supercell, without DFT, the interstitial can rest in several forms. Form A is at (0.00, 0.29, 0.50), with 4 O at 2.21 to 2.26 Å, 2 Cl at 2.78 Å and 2 Mo at 3.10 Å. Form B, which is as low, is at (0.38, 0.27, 0.49), with 4 O at 2.24 to 2.34 Å, 2 more O at 2.67 to 2.96 Å, 2 Cl at 2.71 to 2.82 Å and 2 Mo at 3.00 to 3.17 Å. In r²SCAN, form A is the lowest, and form B is 0.12 eV higher. Energies are counted from the interstitial's lowest form, and the potential's values, in the same supercell, are in brackets. Those values, all of the potential's other figures below and the lengths of the hops come from structures that the potential relaxed and DFT didn't. The interstitial's hops calculated in r²SCAN are one from form A to form B, of 1.27 Å, with its saddle at 0.45 eV (0.46); one from form B to form B, of 2.78 Å, at 2.58 eV (1.48). DFT's steps broke off before they had settled the saddle at 0.45 eV, so that energy is only the last step's, and is no result. The potential's own energies, on structures that it relaxed and DFT didn't, give 1.48 eV in this supercell. DFT has no energy for the saddle that limits the path, so none of its figures counts as a value. The potential's own figures are also in doubt, since the top of a hop that may decide the barrier changes from 2.24 to 0.41 eV between supercells of 56 and 280 atoms. Within one search, any second potential only recalculates the energies, with no atom moved, and its figures aren't given here."]}, "run_times": {"this_calculation": ["The learned potential PET-OMat, relaxations and nudged elastic bands for an interstitial's hops, then single points of the smaller cell in MACE-MPA-0 (57 atoms, at least 20 paths, minima and saddles relaxed again with 281 atoms): 3.6 h on 16 vCPUs (AMD EPYC).", "The learned potential PET-OMat, finite-difference Hessian to precondition DFT's steps, 4 runs (57 atoms): 30 to 38 s each on 4 vCPUs (Intel Xeon), summing to 2.2 min.", "Our DFT code, r²SCAN single point, 28 runs (57 atoms, 1 k-point, charged cell): 12 to 23 s each on 4 vCPUs (AMD EPYC), summing to 7.5 min.", "Together these used 59 vCPU-hours."]}}